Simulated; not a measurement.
{"material": "amorphous C₅₁H₃₁Si₁₈ at 1.798 g/cm³", "nominal_atomic_percent": {"C": 51.0, "H": 31.0, "Si": 18.0}, "how_its_cells_were_made": "Learned potentials (NEPs) cooled 6 melts of about 129 atoms (starting temperature 3400 to 4000 K) at 7.4 to 32 K/ps, at the stated density. Of several coolings of each, the amorphous one of lowest energy was annealed by the learned potential PET-MAD. The amorphous ones were 3 from NEP89 and 3 from the NEP fitted to PBEsol. VASP, in r²SCAN+rVV10 without spin, then relaxed each glass's atoms at 0 K. Springs hindered gas molecules from forming while it was hot. The density is an input. So fast a quench leaves far more dangling bonds than a real film has, and the composition may really crystallise or unmix.", "cell": "Number 5 of 5. One cell's values scatter about the glass's.", "atoms_in_the_cell": {"C": 66, "H": 40, "Si": 23}, "structure": {"method": "A learned potential's quench, last relaxed in r²SCAN+rVV10 by our DFT code.", "cubic_cell_side_angstrom": 11.095, "positions_angstrom": {"C": [[0.62, 8.17, 6.65], [8.28, 6.85, 7.16], [3.32, 1.65, 1.03], [5.6, 10.25, 8.32], [3.82, 1.55, 6.3], [10.22, 11.03, 10.26], [7.01, 0.59, 3.48], [9.35, 7.95, 7.16], [10.52, 0.89, 6.02], [4.19, 8.47, 5.42], [7.83, 4.35, 2.97], [4.19, 2.93, 6.59], [7.57, 0.32, 1.04], [8.01, 2.05, 9.25], [7.4, 4.7, 4.2], [0.23, 3.13, 1.84], [1.27, 2.18, 9.1], [1.3, 4.76, 0.17], [11.01, 1.78, 3.66], [1.33, 1.97, 3.5], [5.29, 2.71, 10.89], [1.07, 6.24, 0.61], [2.79, 7.37, 3.75], [6.54, 1.43, 4.66], [4.09, 7.81, 4.22], [7.56, 1.1, 2.37], [1.35, 6.46, 2.05], [5.06, 6.95, 2.17], [2.35, 2.01, 4.46], [4.78, 0.47, 6.44], [1.49, 2.73, 2.26], [3.26, 3.88, 6.9], [10.29, 7.15, 9.53], [4.66, 1.61, 0.36], [5.85, 0.43, 5.52], [10.4, 6.94, 5.05], [6.68, 10.23, 3.72], [0.59, 8.56, 8.07], [5.21, 7.52, 3.38], [5.43, 9.19, 5.93], [0.34, 6.32, 2.95], [6.01, 10.25, 5.04], [10.34, 0.8, 4.58], [0.45, 6.85, 4.24], [3.42, 5.31, 7.3], [8.55, 2.88, 0.47], [3.81, 5.04, 1.32], [2.59, 2.81, 1.34], [3.77, 6.57, 1.54], [2.63, 1.25, 5.6], [10.62, 0.82, 7.23], [2.69, 4.17, 0.65], [10.32, 2.52, 2.69], [6.99, 7.13, 6.7], [1.67, 7.46, 4.61], [10.48, 7.64, 6.22], [4.67, 10.2, 7.08], [3.03, 8.74, 6.23], [0.15, 3.81, 0.53], [1.76, 8.13, 5.86], [7.49, 1.48, 7.95], [3.25, 9.66, 7.25], [10.16, 8.32, 8.52], [8.65, 5.51, 7.67], [2.63, 6.88, 2.46], [6.67, 8.45, 6.34]], "H": [[8.92, 9.79, 5.13], [5.18, 10.96, 9.05], [0.69, 3.1, 8.97], [10.5, 5.86, 2.66], [5.25, 3.16, 6.71], [10.66, 10.89, 4.28], [7.29, 3.99, 5.02], [2.22, 3.55, 6.85], [4.23, 4.56, 2.2], [7.87, 4.76, 7.51], [1.83, 6.8, 0.03], [1.16, 7.76, 8.57], [4.98, 10.71, 1.95], [0.17, 2.99, 10.89], [2.46, 5.82, 7.18], [5.57, 6.23, 8.65], [7.36, 1.91, 5.21], [9.26, 0.82, 4.37], [9.47, 6.5, 4.71], [8.11, 1.79, 7.11], [6.47, 1.81, 7.77], [5.95, 6.66, 1.62], [5.56, 9.22, 8.76], [0.04, 6.51, 9.21], [6.21, 7.72, 3.75], [3.11, 2.75, 4.23], [2.0, 2.12, 8.29], [7.14, 5.73, 4.45], [4.12, 5.83, 6.64], [5.88, 2.24, 4.33], [7.93, 10.39, 1.21], [2.16, 0.28, 5.72], [1.84, 2.23, 10.03], [7.6, 9.63, 3.67], [6.03, 9.79, 2.96], [6.27, 6.32, 6.69], [8.91, 2.66, 9.04], [1.33, 4.77, 10.17], [9.6, 5.16, 7.26], [2.65, 10.3, 2.56]], "Si": [[1.84, 9.97, 8.49], [7.06, 3.15, 10.45], [5.69, 8.92, 10.84], [7.81, 8.05, 10.77], [8.18, 5.62, 1.62], [2.42, 11.05, 1.29], [4.21, 5.81, 9.06], [9.11, 9.66, 9.46], [8.49, 2.72, 2.3], [4.32, 4.28, 10.77], [8.28, 9.38, 6.4], [3.8, 7.51, 10.83], [0.33, 10.0, 0.38], [8.86, 7.86, 1.78], [7.46, 10.71, 8.05], [10.69, 7.52, 0.28], [8.94, 5.81, 9.53], [2.57, 9.51, 10.64], [8.74, 1.16, 10.81], [5.68, 0.03, 0.71], [6.82, 5.61, 10.77], [0.29, 0.61, 8.87], [9.53, 4.41, 0.18]]}}, "density": {"method": "It's an input.", "g_per_cm3": 1.8}, "pressure": {"method": "The static pressure at that density, in r²SCAN+rVV10 by our DFT code.", "known_error": "It was within 1.5 GPa of VASP's in 19 films. It depends on the quench, and isn't a prediction of a deposited film's stress.", "gpa": -0.5}, "thermal_conductivity": {"method": "Calculated by the harmonic theory of Allen and Feldman, in r²SCAN+rVV10 without spin, by our plane-wave PAW DFT code. That relaxed the cell's atoms again at its volume, to 0.003 eV/Å, and found its force constants by perturbation theory, at 500 eV and the k-point (¼, ¼, ¼). They were interpolated to 4×4×4 wavevectors. The long-ranged forces of the Born charges are left out in this cell, where the filled and empty levels at that k-point, which may be a defect's, lie within 0.5 eV, and the levels there are smeared by 0.05 eV. A mode's diffusivity sums its couplings to the others by the heat flux, and we gave that sum's delta function a Gaussian's standard deviation of 2 meV, which is four spacings of the lower half of the modes. The modes have Bose–Einstein statistics, and the structure is frozen at every temperature. Anharmonicity, the long free paths of sound waves, any electrons' heat and a film's interfaces are left out.", "known_error": "It failed its check, and can read far too low. For 17 films of silicon nitride, silicon and carbon at room temperature, it gave a median 0.7 of the measured value, and 0.4 to 1.0 for eight in ten. It told them apart no better than one constant does. Hydrogenated silicon came out at a third of the measured value, and a bulk diamond-like carbon at under a tenth. Three carbon films read 0.8 to 1.5 at room temperature, and 0.4 to 0.9 at 100 K.", "cautions": ["Some of these results are doubtful; see the notes after them."], "at_300_k_w_per_m_k": 0.682, "along_x_y_and_z_at_300_k_w_per_m_k": [0.75, 0.637, 0.66], "by_temperature_w_per_m_k": {"100 K": 0.338, "150 K": 0.472, "200 K": 0.566, "250 K": 0.633, "300 K": 0.682, "400 K": 0.747, "500 K": 0.787, "600 K": 0.812}, "notes_on_the_results": {"cautions": ["In this cell, halving or doubling the Gaussian changes the value at 100 K by 12%."]}}, "notes_on_the_results": {"remarks": ["At this density 1 of the 6 melts ended with a large hole, or with no network that runs through the cell in all three directions, and is left out."]}, "run_times": ["r²SCAN+rVV10 relaxation, perturbation theory and Allen–Feldman sums in our DFT code (129 atoms): 722 s on 16 vCPUs (AMD EPYC)."]}